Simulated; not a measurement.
{"formula": "Y3Mg3Pt2Au", "space_group": "P-62m", "property": "electric field gradients and quadrupole couplings", "method": {"name": "r²SCAN", "program": "dft", "known_error": "These runs use's own PAW data, which differ from the ground state's."}, "notes": ["The gradients are for atoms at rest. Vzz is the tensor's principal value of largest size. A coupling is the size of eQVzz/h, for the isotope's tabulated quadrupole moment Q (Stone, IAEA, INDC(NDS)-0833, 2021).", "Spin–orbit coupling is left out, which can move the gradients at and beside Pt and Au. In our tests it moved some heavy elements' by next to nothing, and Bi's in Bi₂Se₃ by over half.", "We haven't compared a gradient at Pt with measurement, so the known error doesn't cover it."], "caution": "Some of these results are doubtful; see the notes after them.", "values": {"sites": {"Y": {"Vzz_1e21_V_per_m2": 3.67, "asymmetry": 0.42}, "Mg": {"Vzz_1e21_V_per_m2": -0.42, "asymmetry": 0.57, "isotope": "25Mg", "quadrupole_coupling_size_MHz": 2.03, "highest_NQR_line_MHz": 0.576}, "Pt": {"Vzz_1e21_V_per_m2": 18.0, "asymmetry": 0.0}, "Au": {"Vzz_1e21_V_per_m2": 8.29, "asymmetry": 0.0, "Vzz_axis": "along c", "isotope": "197Au", "quadrupole_coupling_size_MHz": 110, "highest_NQR_line_MHz": 54.8}}}, "structure": {"cell": {"a": 7.437, "c": 4.061}, "sites": [["Y", "3f", 0.4159, 0, 0], ["Mg", "3g", 0.7505, 0, 0.5], ["Pt", "2d", "1/3", "2/3", 0.5], ["Au", "1a", 0, 0, 0]], "relaxed_in": "r²SCAN", "starting_structure": "a calculated one from the Open Quantum Materials Database"}, "ground_state": {"method": "r²SCAN", "program": "dft", "energy_above_hull_meV_per_atom": 10, "magnetic_order": "none"}, "notes_on_the_results": {"notes": ["By Löwdin's projections in the DFT code, Au's d orbitals hold 9.73 electrons, and dxy + dx²−y² − (dxz + dyz)/2 − dz² is −0.04, with z along the axis of Vzz. These counts move charge from anions to cations, so they compare only between sites with like neighbours, and to about 0.03 electron. A positive imbalance makes Vzz more positive, but uneven p orbitals, which aren't counted, often outweigh it.", "The gradient at Pt is what is left of large parts that cancel.", "The gradient at Au is less sure than the known error says. Those of linear gold(I) were 11 to 38% too small, and those of square-planar gold(III) up to 1.9 mm/s off, most of all where the measured one is near zero.", "At Y, Mg and Pt, a coarser mesh of k-points may change the gradient by up to a quarter, or by 0.04 × 10²¹ V/m² where it is small."]}, "run_times": {"this_property": ["r²SCAN single point with electric field gradients (9 atoms, 2,420 k-points): 77 s on 4 vCPUs (Intel Xeon).", "r²SCAN single point with electric field gradients on a coarser k-mesh as a check (9 atoms, 1,296 k-points): 69 s on 4 vCPUs (Intel Xeon).", "r²SCAN single point (9 atoms, 588 k-points): 31 s on 4 vCPUs (AMD EPYC).", "Together these used 12 vCPU-minutes."]}}